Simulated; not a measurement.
{"formula": "Na3Ce2YSe6", "space_group": "C2/m", "property": "refractive index and optical absorption", "method": {"name": "r²SCAN+rVV10 by independent particles, moved to HSE06's gap, without excitons, local fields, phonons or spin–orbit coupling", "program": "dft", "known_error": "We have no test on magnets, and in our tests on 54 other crystals with direct gaps over 1.2 eV, it missed the refractive index measured below the gap by 3% on average."}, "notes": ["Spin–orbit coupling, which is left out, splits a partly filled f shell, and may change the gap and this spectrum markedly.", "The onsets share the error of HSE06's gap. We have no test on such magnets, and in our tests on 44 magnetic insulators of 3d metals HSE06 missed the measured gap by 0.7 eV on average.", "Coordinates of k are in the reciprocal axes of the conventional cell.", "The remaining notes are on the crystal's structure and ground state.", "r²SCAN leaves the 4f electron of trivalent Ce at the Fermi level, which can make an insulator a metal. A partly filled 4f shell has several states in r²SCAN, and a calculation can end in one that is up to 0.1 eV per atom above the lowest.", "r²SCAN+rVV10 can choose the wrong magnetic order, or give one to a crystal that really has none."], "caution": "Some of these results are doubtful; see the notes after them.", "structure": {"cell": {"a": 7.341, "b": 12.717, "c": 7.278, "beta": 109.67}, "sites": [["Na", "2a", 0, 0, 0], ["Na", "4g", 0, 0.3324, 0], ["Ce", "4h", 0, 0.1666, 0.5], ["Y", "2d", 0, 0.5, 0.5], ["Se", "4i", 0.255, 0, 0.737], ["Se", "8j", 0.2415, 0.3379, 0.7382]], "relaxed_in": "r²SCAN+rVV10", "starting_structure": "a calculated one from the Alexandria database"}, "values": {"refractive_index_at_long_wavelengths": 2.15, "electronic_permittivity": 4.64, "refractive_index_at_589_nm": 2.22, "refractive_index_at_589_nm_by_polarisation": {"perpendicular to the ab plane": 2.14, "along a": 2.26, "along b": 2.26}, "birefringence_at_long_wavelengths": 0.104, "birefringence_at_589_nm": 0.121, "abbe_number": 22, "onset_of_direct_absorption_at_1_per_μm_eV": 3.13, "onset_above_band_gap_eV": 0.27, "onset_of_direct_absorption_at_10_per_μm_eV": 5.07, "direct_absorption_at_589_nm_per_μm": 0, "efficiency_of_an_ideal_solar_cell_0.5_μm_thick_by_direct_absorption_percent": 2.3}, "ground_state": {"method": "r²SCAN+rVV10", "program": "dft", "energy_above_hull_meV_per_atom": 3, "magnetic_order": "antiferromagnetic", "kind_of_order_is_decided_in_this_method": false}, "notes_on_the_results": {"notes": ["Every transition is moved up by 2.13 eV, which makes the least direct gap 3.07 eV, as in HSE06. The band gap in HSE06 is 2.86 eV, and without phonons nothing is absorbed between the two.", "The transition across r²SCAN+rVV10's least direct gap, at the zone-boundary point k = (0, 1, 0), is weak: its Kane energy 2|p|²/m is 0.02 eV, as a mean over polarisations. The first transition at that point whose mean Kane energy is 1 eV or more lies 2.16 eV higher.", "Some polarisation reaches 1 per μm at 3.12 eV, and at 3.83 eV all of them do, a spread of 0.71 eV. The first polarisation lies along b and the last nearly perpendicular to the ab plane, 90° apart. In between, the strongest absorption falls back to 0.79 per μm, at 3.33 eV.", "Up to 10 eV, the mean ε₂, smoothed by 0.1 eV, has peaks of 0.23 at 3.2 eV, 7.8 at 5.8 eV and 9.2 at 8.3 eV.", "Sunlight (AM1.5G) offers 2.6 mA/cm² above the band gap of 2.86 eV, of which a film 500 nm thick on a mirror, with no reflection at its front, absorbs 1.0 by direct transitions. With only the radiative loss of a perfect absorber with that gap, a film's efficiency would be 2.3%. That is as uncertain as the absorption near the edge.", "The shift exceeds the gap that it corrects, so the strength of the absorption near the edge is uncertain. Where that absorption is strong, the index is uncertain too, even at long wavelengths. In a magnet one shift for all transitions is crude, and those within an ion's own shell, which colour many such crystals, are missing. r²SCAN+rVV10 misplaces the f levels of Ce, so the transitions from or to them are unreliable.", "The remaining notes are on the crystal's structure and ground state.", "The magnetic order is undecided, since the lowest states are too close to rank with confidence.", "The gap depends on the order: in r²SCAN+rVV10 and on the same k-points, another state, with a net moment of 2.0 μB per formula unit, has a gap that is 0.12 eV narrower.", "Beside the open 4f shell of trivalent Ce, the gap in r²SCAN+rVV10 usually opens at the 4f levels, and one of this size was typically a third of HSE06's in our tests."]}, "run_times": {"this_property": ["HSE06 single point with band energies (12 atoms, 3×3×3 k-mesh, bands at 6 k-points, spin-polarised): 7.0 min on 16 vCPUs (Intel Xeon).", "r²SCAN+rVV10 single point with independent-particle optics, 2 runs (12 atoms, 5×5×5 k-mesh, spin-polarised): 2.8 min (1 k-point for the optics, 48 empty bands) and 17 min (87 empty bands, k·p interpolation between the k-points) on 16 vCPUs (Intel Xeon).", "Together these used 7.0 vCPU-hours."]}}